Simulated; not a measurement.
{"material": "amorphous Si₆₄C₃₆ at 2.368 g/cm³", "nominal_atomic_percent": {"C": 36.0, "Si": 64.0}, "how_its_cells_were_made": "Learned potentials (NEPs) cooled 6 melts of about 100 atoms (starting temperature 3000 to 3600 K) at 6.7 to 32 K/ps, at the stated density. Of several coolings of each, the amorphous one of lowest energy was annealed by the learned potential PET-MAD. The amorphous ones were 3 from the NEP fitted to PBEsol. VASP, in r²SCAN+rVV10 without spin, then relaxed each glass's atoms at 0 K. Springs hindered gas molecules from forming while it was hot. The density is an input. So fast a quench leaves far more dangling bonds than a real film has, and the composition may really crystallise or unmix.", "cell": "Number 2 of 3. One cell's values scatter about the glass's.", "atoms_in_the_cell": {"C": 36, "Si": 64}, "structure": {"method": "A learned potential's quench, last relaxed in r²SCAN+rVV10 by our DFT code.", "cubic_cell_side_angstrom": 11.607, "positions_angstrom": {"C": [[9.64, 9.95, 7.57], [11.58, 3.73, 9.32], [10.96, 6.34, 7.8], [8.7, 9.59, 10.64], [10.06, 5.95, 4.96], [10.07, 4.23, 0.36], [6.5, 0.36, 3.83], [6.09, 5.64, 9.09], [7.75, 9.52, 5.27], [8.36, 3.34, 9.76], [8.02, 0.86, 6.34], [8.14, 2.48, 2.03], [7.97, 7.02, 7.07], [4.28, 0.06, 1.7], [0.34, 3.78, 6.36], [1.72, 4.05, 0.32], [6.64, 9.38, 8.18], [5.63, 10.53, 10.69], [9.63, 2.92, 4.7], [5.2, 2.86, 2.39], [8.87, 6.5, 10.1], [6.96, 4.84, 0.38], [0.19, 6.54, 10.87], [8.76, 4.09, 7.26], [2.58, 2.87, 3.0], [3.94, 1.31, 4.99], [6.26, 1.84, 11.34], [9.52, 1.03, 11.32], [11.17, 2.5, 2.38], [10.39, 1.43, 8.09], [0.66, 1.14, 5.18], [6.81, 3.16, 4.86], [7.37, 11.01, 1.33], [11.37, 4.11, 2.95], [7.72, 0.41, 9.02], [9.4, 0.11, 3.59]], "Si": [[8.63, 5.97, 3.56], [5.59, 4.41, 5.45], [1.04, 2.05, 9.37], [10.25, 10.47, 2.43], [7.33, 8.18, 4.14], [2.9, 9.14, 11.11], [2.01, 6.97, 10.65], [7.93, 11.29, 4.89], [9.84, 3.18, 8.6], [10.29, 5.27, 1.92], [8.32, 2.7, 5.96], [4.79, 6.45, 7.87], [10.19, 9.62, 9.4], [7.93, 1.65, 10.39], [0.53, 4.82, 7.86], [10.85, 0.57, 9.87], [9.8, 2.47, 1.05], [2.43, 6.28, 8.32], [1.05, 10.42, 2.83], [5.19, 10.55, 7.37], [6.61, 3.08, 1.16], [11.2, 7.47, 4.92], [3.19, 5.36, 0.49], [11.15, 9.43, 6.42], [7.21, 10.36, 9.69], [5.11, 10.81, 3.27], [4.02, 4.2, 3.02], [4.1, 10.45, 9.54], [8.7, 7.8, 11.52], [10.95, 4.24, 4.84], [0.72, 7.49, 7.02], [5.58, 1.91, 4.14], [1.2, 10.91, 5.16], [3.7, 1.87, 1.77], [5.28, 8.82, 11.47], [10.89, 7.24, 0.82], [2.78, 10.62, 1.29], [9.09, 0.21, 7.7], [8.21, 3.56, 3.61], [0.34, 2.01, 6.91], [8.06, 8.96, 6.97], [3.78, 11.09, 5.31], [10.64, 1.53, 3.95], [0.1, 4.61, 10.99], [5.82, 0.14, 0.43], [4.91, 2.77, 10.22], [5.21, 8.41, 9.0], [5.44, 5.0, 10.8], [2.33, 1.96, 4.59], [6.54, 0.85, 7.55], [1.15, 3.4, 2.02], [7.56, 6.67, 8.84], [9.0, 10.89, 0.4], [9.43, 5.84, 6.73], [10.61, 7.09, 9.48], [6.34, 6.65, 5.95], [2.7, 2.5, 11.19], [7.15, 6.44, 1.46], [7.22, 4.01, 8.43], [5.33, 2.86, 7.76], [8.58, 4.73, 10.96], [11.42, 8.44, 2.76], [6.48, 9.3, 2.05], [7.85, 0.69, 2.6]]}}, "density": {"method": "It's an input.", "g_per_cm3": 2.37}, "pressure": {"method": "The static pressure at that density, in r²SCAN+rVV10 by our DFT code.", "known_error": "It was within 1.5 GPa of VASP's in 19 films. It depends on the quench, and isn't a prediction of a deposited film's stress.", "gpa": -6.4}, "thermal_conductivity": {"method": "Calculated by the harmonic theory of Allen and Feldman, in r²SCAN+rVV10 without spin, by our plane-wave PAW DFT code. That relaxed the cell's atoms again at its volume, to 0.003 eV/Å, and found its force constants by perturbation theory, at 500 eV and the k-point (¼, ¼, ¼). They were interpolated to 4×4×4 wavevectors. The long-ranged forces of the Born charges are left out in this cell, where the filled and empty levels at that k-point, which may be a defect's, lie within 0.5 eV, and the levels there are smeared by 0.05 eV. A mode's diffusivity sums its couplings to the others by the heat flux, and we gave that sum's delta function a Gaussian's standard deviation of 1.4 meV, which is four spacings of the lower half of the modes. The modes have Bose–Einstein statistics, and the structure is frozen at every temperature. Anharmonicity, the long free paths of sound waves, any electrons' heat and a film's interfaces are left out.", "known_error": "It failed its check, and can read far too low. For 17 films of silicon nitride, silicon and carbon at room temperature, it gave a median 0.7 of the measured value, and 0.4 to 1.0 for eight in ten. It told them apart no better than one constant does. Hydrogenated silicon came out at a third of the measured value, and a bulk diamond-like carbon at under a tenth. Three carbon films read 0.8 to 1.5 at room temperature, and 0.4 to 0.9 at 100 K.", "cautions": ["Some of these results are doubtful; see the notes after them."], "at_300_k_w_per_m_k": 0.814, "along_x_y_and_z_at_300_k_w_per_m_k": [0.703, 0.763, 0.977], "by_temperature_w_per_m_k": {"100 K": 0.384, "150 K": 0.569, "200 K": 0.688, "250 K": 0.764, "300 K": 0.814, "400 K": 0.873, "500 K": 0.904, "600 K": 0.923}, "notes_on_the_results": {"cautions": ["In this cell, halving or doubling the Gaussian changes the value at 100 K by 15%."]}}, "notes_on_the_results": {"remarks": ["3 of the 6 melts ended with crystallites or stacked layers, and are left out.", "The cells that count have small voids, as 3% of their volume lies over 2.5 Å from any atom."]}, "run_times": ["r²SCAN+rVV10 relaxation, perturbation theory and Allen–Feldman sums in our DFT code (100 atoms): 588 s on 16 vCPUs (AMD EPYC)."]}